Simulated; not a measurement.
{"formula": "KBiGeS4", "space_group": "P2_1/c", "property": "electric field gradients and quadrupole couplings", "method": {"name": "r²SCAN+rVV10", "program": "dft", "known_error": "In our tests on 74 crystals, 83 quadrupole couplings of various elements lay typically 10% from the measured ones, and within 25% four times in five, though small ones can be far off."}, "notes": ["The gradients are for atoms at rest. Vzz is the tensor's principal value of largest size. A coupling is the size of eQVzz/h, for the isotope's tabulated quadrupole moment Q (Stone, IAEA, INDC(NDS)-0833, 2021, and for Bi arXiv:2503.19488). A site's number counts its element's sites in the structure's order. The gradients are calculated with harder PAW data than usual, which can change the gradients at elements other than Bi by about a tenth.", "Spin–orbit coupling is left out, which can move the gradients at and beside Bi. In our tests it moved some heavy elements' by next to nothing, and Bi's in Bi₂Se₃ by over half.", "The remaining notes are on the crystal's structure and ground state.", "Without spin–orbit coupling, the gap in r²SCAN+rVV10 of a compound of Pb, Bi or Po can be far wider than the real one, as it is in PbTe and Bi₂Te₃.", "With spin–orbit coupling a gap in r²SCAN+rVV10 is usually too narrow, so it needn't be nearer the real one than the gap without."], "caution": "Some of these results are doubtful; see the notes after them.", "structure": {"cell": {"a": 6.587, "b": 6.751, "c": 17.085, "beta": 107.78}, "sites": [["K", "4e", 0.2266, 0.2486, 0.4655], ["Bi", "4e", 0.2627, 0.2012, 0.2184], ["Ge", "4e", 0.2906, 0.7335, 0.8448], ["S", "4e", 0.08, 0.7487, 0.4226], ["S", "4e", 0.0873, 0.6775, 0.7156], ["S", "4e", 0.4788, 0.5108, 0.1303], ["S", "4e", 0.5043, 0.0011, 0.1394]], "relaxed_in": "r²SCAN+rVV10", "starting_structure": "a measured one from the Crystallography Open Database"}, "values": {"sites": {"K": {"Vzz_1e21_V_per_m2": 0.64, "asymmetry": 0.45, "isotope": "39K", "quadrupole_coupling_size_MHz": 0.927, "highest_NQR_line_MHz": 0.479}, "Bi": {"Vzz_1e21_V_per_m2": 11.4, "asymmetry": 0.27, "Vzz_axis": "at 75° to its shortest bond (to S)", "isotope": "209Bi", "quadrupole_coupling_size_MHz": 116, "highest_NQR_line_MHz": 19.3}, "Ge": {"Vzz_1e21_V_per_m2": 3.15, "asymmetry": 0.79, "isotope": "73Ge", "quadrupole_coupling_size_MHz": 14.9, "highest_NQR_line_MHz": 2.36}, "S1": {"Vzz_1e21_V_per_m2": -12.1, "asymmetry": 0.96, "isotope": "33S", "quadrupole_coupling_size_MHz": 20.2, "highest_NQR_line_MHz": 11.6}, "S2": {"Vzz_1e21_V_per_m2": -10.2, "asymmetry": 0.8, "isotope": "33S", "quadrupole_coupling_size_MHz": 17.1, "highest_NQR_line_MHz": 9.41}, "S3": {"Vzz_1e21_V_per_m2": 10.7, "asymmetry": 0.15, "isotope": "33S", "quadrupole_coupling_size_MHz": 18.0, "highest_NQR_line_MHz": 9.03}, "S4": {"Vzz_1e21_V_per_m2": 9.96, "asymmetry": 0.89, "isotope": "33S", "quadrupole_coupling_size_MHz": 16.7, "highest_NQR_line_MHz": 9.39}}}, "ground_state": {"method": "r²SCAN+rVV10", "program": "dft", "energy_above_hull_meV_per_atom": 0, "magnetic_order": "none"}, "notes_on_the_results": {"notes": ["By Löwdin's projections, Bi's p orbital along the axis of Vzz holds 0.68 electrons, and the two across it 0.70 each on average. These counts move charge from anions to cations, so they compare only between sites with like neighbours, and to about 0.03 electron. In our tests an imbalance of under 0.2 electron followed the gradient poorly.", "Where the asymmetry is near 1, Vzz's sign and axis say little."]}, "run_times": {"this_property": ["r²SCAN+rVV10 single point with electric field gradients (28 atoms, 60 k-points, 800 eV cutoff): 53 s on 16 vCPUs (AMD EPYC).", "r²SCAN+rVV10 single point (28 atoms, 60 k-points): 28 s on 16 vCPUs (AMD EPYC).", "Together these used 22 vCPU-minutes."]}}